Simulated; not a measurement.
{"formula": "Ag2TeS", "space_group": "P1", "property": "spin–orbit splittings at the band edges", "method": {"name": "r²SCAN with spin–orbit coupling", "program": "dft", "known_error": "In our tests on 11 semiconductors with no atom heavier than tellurium, r²SCAN's split-off energies were typically 5% under the measured ones (in Carrier and Wei, arXiv:cond-mat/0403409), while its gaps are usually too narrow, and its spin splittings have had only one test against measurement (Sakano et al., arXiv:1205.3005)."}, "notes": ["The bands, and so the gap, were made self-consistent with spin–orbit coupling, with no atom moved.", "Coordinates of k are in the reciprocal axes of the conventional cell.", "The remaining notes are on the crystal's structure and ground state.", "r²SCAN+rVV10 puts Cu's and Ag's filled d levels too high, so such a compound's gap is typically 0.6 to 1.1 eV too narrow, and can close."], "caution": "The crystal's structure or ground state is in some doubt; see the notes after the results.", "values": {"r²SCAN_gap_without_the_coupling_eV": 0.62, "r²SCAN_gap_with_the_coupling_eV": 0.56, "valence_top_at": "near k = (0.59, 0.25, 0.36)", "conduction_bottom_at": "near k = (0.4, 0.13, 0.25)", "valence_spin_splitting_meV": 100, "conduction_spin_splitting_meV": 50}, "structure": {"cell": {"a": 6.109, "b": 5.988, "c": 6.145, "alpha": 77.91, "beta": 67.31, "gamma": 65.83}, "sites": [["Ag", "1a", 0, 0, 0], ["Ag", "1a", 0.0445, 0.5522, 0.5209], ["Ag", "1a", 0.1096, 0.4656, 0.0438], ["Ag", "1a", 0.5042, 0.296, 0.613], ["Te", "1a", 0.3062, 0.0902, 0.3846], ["Te", "1a", 0.4966, 0.6492, 0.8539], ["S", "1a", 0.7031, 0.4102, 0.1487], ["S", "1a", 0.9333, 0.9685, 0.6084]], "relaxed_in": "r²SCAN+rVV10", "starting_structure": "a calculated one from the Alexandria database"}, "ground_state": {"method": "r²SCAN+rVV10", "program": "dft", "energy_above_hull_meV_per_atom": 68, "magnetic_order": "none"}, "notes_on_the_results": {"notes": ["Without the coupling, neither edge is a threefold level that lies clear of the other bands, so no split-off energy is given.", "Spins at the valence edge: the band's two branches lie 101 meV apart, with their spins along [1 2 −2]. The edge is a valley away from the k-points at which time reversal makes them meet, so it has no linear coefficient. Of such points the band comes nearest to the edge at the zone-boundary point k = (0.5, 0, 0), 109 meV lower, near which its branches part by 2αk, with α of 0.61 eV Å roughly along [3 3 −2], 0.17 roughly along [1 −1 0], and next to nothing at right angles to both.", "Spins at the conduction edge: the band's two branches lie 50 meV apart, with their spins roughly along [3 −1 1]. The edge is a valley away from the k-points at which time reversal makes them meet, so it has no linear coefficient. Of such points the band comes nearest to the edge at the zone-boundary point k = (0, 0, 0.5), 186 meV higher, near which its branches part by 2αk, with α of 0.70 eV Å along [1 2 −2], 0.17 roughly along [2 −3 −3], and next to nothing at right angles to both.", "The remaining notes are on the crystal's structure and ground state.", "The crystal's relaxation moved far from the starting structure."]}, "run_times": {"this_property": ["r²SCAN single point (8 atoms, 4×4×4 k-mesh): 19 s on 4 vCPUs (Intel Xeon).", "r²SCAN single point (8 atoms, 216 k-points): 12 s on 16 vCPUs (Intel Xeon).", "r²SCAN single point with band energies, 2 runs (8 atoms, 150 k-points): 11 s (bands at 60 k-points) and 37 s (bands at 326 k-points) on 16 vCPUs (Intel Xeon).", "r²SCAN single point with band energies (8 atoms, 150 k-points, bands at 30 k-points): 50 s on 4 vCPUs (Intel Xeon).", "r²SCAN+SOC single point with band energies (8 atoms, 80 k-points, with a search for the band edges over many further k-points): 53 s on 16 vCPUs (Intel Xeon).", "Together these used 35 vCPU-minutes."]}}